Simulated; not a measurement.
{"formula": "V3MoCr2", "space_group": "P4/mmm", "property": "orbital make-up of the electronic states", "method": {"name": "r²SCAN, with Löwdin's projections of the states", "program": "our DFT code", "known_error": "In our tests on 61 crystals, our DFT code and VASP agreed within 0.05 eV on a centre and 1 point on a share nine times in ten, but another choice of orbitals often changes a share by 10 to 60% of itself, and typically moves a centre by 0.1 eV, or by 0.3 for an early metal's d and 0.7 for a metal's p."}, "notes": ["Our DFT code projects the states on free atoms' orbitals, made orthogonal by Löwdin's method, and our own script averages over energy, so counts and shares are approximate.", "A shell's centre is the mean energy of the middle 80% of its filled states, over all its element's atoms, and its marks are the means around their 10% and 90% points. Its count includes its share of the bonds, so a formally empty shell has one too.", "Energies are from the Fermi level, and states are counted down to −17 eV. A shell may have gaps between its marks, so its centre is a mean and needn't be a level. Weight in a distant band can pull a mark far out, and the centre too.", "Densities of states are of both spins, and are converged to about 5%, except beside narrow peaks and in dips. Those at the Fermi level are averaged over about 0.1 eV, so beside a steep edge they take in its tail.", "The rest of the states lies in shells that aren't named, such as most elements' outer s, or in no orbital, as between the atoms. Most metals' empty p shells aren't projected on, so their neighbours' counts and shares take in part of that weight.", "The remaining notes are on the crystal's structure and ground state.", "r²SCAN puts the magnetic metals Cr, Fe and Co too low in energy beside many of their compounds, so one that has been made can seem unstable, most of all where that element is among its competing phases.", "r²SCAN can give a metal moments that are too large, or that the real one lacks, and can choose the wrong order."], "structure": {"cell": {"a": 2.984, "c": 8.957}, "sites": [["V", "1a", 0, 0, 0], ["V", "2g", 0, 0, 0.3261], ["Mo", "1d", 0.5, 0.5, 0.5], ["Cr", "2h", 0.5, 0.5, 0.1633]], "relaxed_in": "r²SCAN", "starting_structure": "a calculated one from the Alexandria database"}, "values": {"filled_shells": {"V 3d": {"electrons_per_atom": 3.9, "centre_eV": -1.58, "lower_mark_eV": -3.3, "upper_mark_eV": -0.4}, "Mo 4d": {"electrons_per_atom": 5.4, "centre_eV": -2.23, "lower_mark_eV": -3.9, "upper_mark_eV": -0.6}, "Cr 3d": {"electrons_per_atom": 5.2, "centre_eV": -1.61, "lower_mark_eV": -3.1, "upper_mark_eV": -0.5}}, "states_at_the_fermi_level_per_eV_per_atom": 0.84, "mean_states_per_eV_per_atom_in_ranges_from_the_fermi_level": {"−1.5 to 0 eV": 1.6, "−0.3 to 0 eV": 1.1, "0 to 0.3 eV": 0.69, "0 to 1.5 eV": 0.56}, "shares_at_the_fermi_level_percent": {"V 3d": 48, "Cr 3d": 25, "Mo 4d": 10, "the rest": 17}, "states_at_the_fermi_level_per_eV_per_atom_of_its_element": {"V 3d": 0.81, "Mo 4d": 0.53, "Cr 3d": 0.62}}, "ground_state": {"method": "r²SCAN", "program": "our DFT code", "energy_above_hull_meV_per_atom": 44, "magnetic_order": "antiferromagnetic"}, "notes_on_the_results": {"notes": ["Within 1.5 eV of the Fermi level the density of states, per eV and atom and averaged over about 0.1 eV, is highest (1.98) at −0.90 eV. It stays above half of that from −2.23 to −0.12 eV, which reaches beyond those 1.5 eV. Within 1.5 eV of the Fermi level it is lowest (0.30) at +0.65 eV."]}, "run_times": {"this_property": ["Our DFT code, r²SCAN single point with density of states (12 atoms, 432 k-points, 1,936-point k-mesh for the density of states, spin-polarised): 70 s on 16 vCPUs (AMD EPYC)."]}}